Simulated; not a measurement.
{"formula": "VRuSi", "space_group": "Ima2", "property": "relaxed structure and formation energy", "method": {"name": "r²SCAN", "program": "dft", "known_error": "On magnetic metals in our tests, it missed measured formation enthalpies by 0.08 eV per atom and volumes by 2% on average. Its competing phases and elements may have used any of our builds. Put on one zero, their energies agreed within 0.13 meV per atom in nine of ten, but about one magnetic run in fifty ended in another state."}, "notes": ["A learned potential took the relaxation's first steps, and DFT finished it. No distortion of lower symmetry was looked for, except any that an order of spins or orbitals brings, so the crystal may be unstable against one.", "The hull is built from a list of measured and predicted phases of these elements, in the same method. Most of those were relaxed by a learned potential and then loosely by DFT, which in a few left the potential's cell as it was.", "In our tests the cohesive energies of 22 transition metals missed by 0.4 eV per atom on average, and a compound carries its elements' errors in proportion.", "The states at the Fermi level are averaged over about 0.1 eV.", "A label such as V1 counts that element's sites, in the structure's order.", "The formation energy is relative to bcc V, hcp Ru and diamond Si.", "Our list of phases has no other structure of this formula, so none was compared.", "r²SCAN can give a metal moments that are too large, or that the real one lacks, and can choose the wrong order.", "r²SCAN's large moments on V made several metals' volumes over 5% too large in our tests."], "structure": {"cell": {"a": 6.824, "b": 11.066, "c": 6.405}, "sites": [["V", "4b", 0.25, 0.0066, 0], ["V", "4b", 0.25, 0.2167, 0.3749], ["V", "4b", 0.25, 0.6931, 0.8862], ["Ru", "4a", 0, 0, 0.3349], ["Ru", "8c", 0.0404, 0.6292, 0.2148], ["Si", "4b", 0.25, 0.0337, 0.6014], ["Si", "8c", 0.0084, 0.6665, 0.585]], "relaxed_in": "r²SCAN", "before_relaxation": {"source": "a guess, made by putting other elements into another crystal's structure, and relaxing or resizing it with learned potentials", "space_group": "Ima2", "cell": {"a": 6.891, "b": 10.975, "c": 6.373}, "sites": [["V", "4b", 0.25, 0.0083, 0], ["V", "4b", 0.25, 0.2209, 0.368], ["V", "4b", 0.25, 0.6918, 0.8827], ["Ru", "4a", 0, 0, 0.3329], ["Ru", "8c", 0.0422, 0.6279, 0.2131], ["Si", "4b", 0.25, 0.0367, 0.5962], ["Si", "8c", 0.0078, 0.6665, 0.5844]]}}, "values": {"formation_energy_eV_per_atom": -0.592, "energy_above_hull_meV_per_atom": 52, "cohesive_energy_eV_per_atom": 5.8, "band_gap_eV": 0.0, "states_at_fermi_level_per_eV_per_atom": 0.56, "unenhanced_sommerfeld_coefficient_mJ_per_K2_per_mol_of_atoms": 1.32, "density_g_per_cm3": 7.42, "volume_Å3_per_atom": 13.44, "magnetic_order": "antiferromagnetic", "kind_of_order_is_decided_in_this_method": true, "net_moment_μB_per_formula_unit": 0.0, "dimensions_of_bonding": 3, "is_polar": true, "nearest_neighbours_Å": {"Ru–Si": 2.36, "V–Si": 2.49}, "neighbours": {"V1": "5 Si (2 at 2.56, 1 at 2.57 and 2 at 2.59 Å), 6 Ru (2 at 2.74, 2 at 2.76 and 2 at 3.02 Å) and 5 V at 3.17 to 3.42 Å", "V2": "5 Si (1 at 2.49, 2 at 2.57 and 2 at 2.62 Å), 6 Ru (2 at 2.81, 2 at 2.95 and 2 at 3.10 Å) and 6 V at 3.17 to 3.42 Å [1 more Si at 3.27 Å]", "V3": "5 Si (2 at 2.55, 2 at 2.60 and 1 at 2.86 Å), 6 Ru (2 at 2.64, 2 at 2.67 and 2 at 2.75 Å) and 1 V at 3.32 Å", "Ru1": "4 Si at 2.44 Å, 6 V (2 at 2.74, 2 at 2.75 and 2 at 2.95 Å) and 2 Ru at 2.84 Å", "Ru2": "4 Si (1 at 2.36, 1 at 2.41 and 2 at 2.42 Å), 6 V at 2.64 to 3.10 Å and 3 Ru (1 at 2.84, 1 at 2.86 and 1 at 2.91 Å)", "Si1": "6 Ru (2 at 2.36, 2 at 2.41 and 2 at 2.44 Å) and 3 V (1 at 2.49, 1 at 2.57 and 1 at 2.86 Å)", "Si2": "3 Ru (2 at 2.42 and 1 at 2.44 Å) and 6 V at 2.55 to 2.62 Å"}, "shortest_distances_of_other_pairs_Å": {"Si–Si": 3.3}, "lowest_mixture_of_other_formulas": [{"formula": "V5RuSi2", "space_group": "P-4m2", "share_of_atoms": 0.444, "formation_energy_eV_per_atom": -0.633, "structure_is_by_analogy": true}, {"formula": "RuSi", "space_group": "P2_13", "share_of_atoms": 0.333, "formation_energy_eV_per_atom": -0.66, "structure_is_from": "the Materials Project"}, {"formula": "Ru2VSi", "space_group": "Fm-3m", "share_of_atoms": 0.222, "formation_energy_eV_per_atom": -0.643, "structure_is_from": "the Materials Project"}], "energy_above_that_mixture_meV_per_atom": 52}, "notes_on_the_results": {"notes": ["The relaxed crystal is itself among the listed phases, one built by analogy with a form of NbRuSi."]}, "run_times": {"relaxation_and_ground_state": ["The learned potential PET-OMat, first guess at the structure, which DFT may not use (18 atoms): 9 s on 4 vCPUs (AMD EPYC).", "r²SCAN single point, 2 runs (18 atoms): 25 s (180 k-points, light settings) and 27 s (48 k-points, spin-polarised) on 4 vCPUs (AMD EPYC).", "r²SCAN single point, 18 runs (spin-polarised): from 17 s (18 atoms, 180 k-points, light settings) to 2.1 min (36 atoms, 108 k-points, light settings) on 16 vCPUs, summing to 14 min.", "r²SCAN relaxation, 3 runs (spin-polarised): from 49 s (18 atoms, 180 k-points, 7 steps) to 1.7 min (36 atoms, 90 k-points, 6 steps) on 16 vCPUs (AMD EPYC), summing to 3.5 min.", "r²SCAN single point with band energies (36 atoms, 192 k-points, bands at 108 k-points, spin-polarised): 2.5 min on 16 vCPUs (AMD EPYC).", "Together these used 5.5 vCPU-hours."]}}